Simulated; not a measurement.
{"formula": "Ga2SbSe4", "space_group": "P4/nnc", "property": "electric field gradients and quadrupole couplings", "method": {"name": "r²SCAN+rVV10", "program": "dft", "known_error": "In our tests on 74 crystals, 83 quadrupole couplings of various elements lay typically 10% from the measured ones, and within 25% four times in five, though small ones can be far off."}, "notes": ["The gradients are for atoms at rest. Vzz is the tensor's principal value of largest size. A coupling is the size of eQVzz/h, for the isotope's tabulated quadrupole moment Q (Stone, IAEA, INDC(NDS)-0833, 2021). A site's number counts its element's sites in the structure's order.", "Spin–orbit coupling is left out, which can move the gradients at and beside Sb. In our tests it moved some heavy elements' by next to nothing, and Bi's in Bi₂Se₃ by over half.", "The remaining notes are on the crystal's structure and ground state.", "The gap in r²SCAN+rVV10 is typically 20 to 30% too narrow, by our tests."], "structure": {"origin_choice": 2, "cell": {"a": 7.666, "c": 12.523}, "sites": [["Ga", "4c", 0.25, 0.75, 0.75], ["Ga", "4d", 0.25, 0.75, 0], ["Sb", "4e", 0.25, 0.25, 0.128], ["Se", "16k", 0.0746, 0.585, 0.126]], "relaxed_in": "r²SCAN+rVV10", "starting_structure": "a guess, made by putting other elements into another crystal's structure, and relaxing or resizing it with learned potentials"}, "values": {"sites": {"Ga1": {"Vzz_1e21_V_per_m2": -1.2, "asymmetry": 0.23, "isotope": "69Ga", "quadrupole_coupling_size_MHz": 4.95, "highest_NQR_line_MHz": 2.5}, "Ga2": {"Vzz_1e21_V_per_m2": -1.38, "asymmetry": 0.0, "isotope": "69Ga", "quadrupole_coupling_size_MHz": 5.73, "highest_NQR_line_MHz": 2.86}, "Sb": {"Vzz_1e21_V_per_m2": -32.8, "asymmetry": 0.0, "Vzz_axis": "along c (towards a neighbouring Sb)", "isotope": "121Sb", "quadrupole_coupling_size_MHz": 430, "highest_NQR_line_MHz": 129}, "Se": {"Vzz_1e21_V_per_m2": -11.5, "asymmetry": 0.38}}}, "ground_state": {"method": "r²SCAN+rVV10", "program": "dft", "energy_above_hull_meV_per_atom": 0, "magnetic_order": "none"}, "notes_on_the_results": {"notes": ["By Löwdin's projections, Sb's p orbital along the axis of Vzz holds 1.07 electrons, and the two across it 0.77 each on average. These counts move charge from anions to cations, so they compare only between sites with like neighbours, and to about 0.03 electron. In our tests such counts followed large changes of a gradient, but not always those of about 10%."]}, "run_times": {"this_property": ["r²SCAN+rVV10 single point with electric field gradients (28 atoms, 75 k-points): 19 s on 16 vCPUs (AMD EPYC).", "r²SCAN+rVV10 single point (28 atoms, 75 k-points): 34 s on 16 vCPUs (AMD EPYC).", "Together these used 14 vCPU-minutes."]}}